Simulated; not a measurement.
{"formula": "KBBr3", "space_group": "P2_1/c", "property": "band gap", "method": {"name": "HSE06, without phonons or spin–orbit coupling, but for the values that name the coupling", "program": "dft"}, "notes": ["Coordinates of k are in the reciprocal axes of the conventional cell."], "structure": {"cell": {"a": 6.97, "b": 7.538, "c": 12.428, "beta": 123.22}, "sites": [["K", "4e", 0.2165, 0.0796, 0.2521], ["B", "4e", 0.0756, 0.5898, 0.0448], ["Br", "4e", 0.1407, 0.213, 0.9662], ["Br", "4e", 0.2694, 0.7, 0.9827], ["Br", "4e", 0.295, 0.5268, 0.2366]], "relaxed_in": "r²SCAN+rVV10", "starting_structure": "a calculated one from the Alexandria database"}, "values": {"band_gap_eV": 5.55, "gap_type": "indirect", "valence_top_at": "zone-boundary point k = (0, 0.5, 0)", "conduction_bottom_at": "zone-boundary point k = (0.5, 0, 0)", "least_direct_gap_eV": 5.7, "least_direct_gap_at": "zone-boundary point k = (0, 0.5, 0.5)", "band_gap_with_spin_orbit_eV": 5.51}, "ground_state": {"method": "r²SCAN+rVV10", "program": "dft", "energy_above_hull_meV_per_atom": 20, "band_gap_eV": 4.79, "magnetic_order": "none"}, "notes_on_the_results": {"notes": ["The gap with spin–orbit coupling is HSE06's, less the 0.04 eV that the coupling takes from the gap in r²SCAN on this structure."], "on_the_method": {"known_error": "In our tests on ten ionic halides to which it gave 4 to 6 eV, HSE06 was 1.1 to 2.6 eV narrower than the measured band gap."}}, "run_times": {"this_property": ["HSE06 single point with band energies (20 atoms, 12 k-points, bands at 9 k-points): 18 s on 16 vCPUs (AMD EPYC).", "r²SCAN single point (20 atoms, 24 k-points): 10 s on 4 vCPUs (AMD EPYC).", "r²SCAN single point (20 atoms, 72 k-points): 8 s on 16 vCPUs (AMD EPYC).", "r²SCAN single point with band energies, 2 runs (20 atoms, 24 k-points): 11 s (bands at 54 k-points) and 19 s (bands at 65 k-points) on 16 vCPUs (AMD EPYC).", "r²SCAN+SOC single point with band energies (20 atoms, 24 k-points, with a search for the band edges over many further k-points): 17 s on 16 vCPUs (AMD EPYC).", "Together these used 20 vCPU-minutes.", "Of these, the runs added for a study of the band edges with spin–orbit coupling (methods run: r²SCAN, r²SCAN+SOC) used 15 vCPU-minutes.", "A calculation may also rest on runs that weren't added for it."]}}